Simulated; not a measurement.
{"formula": "VMoB3", "space_group": "Cmcm", "property": "plasma frequency and Fermi velocity", "method": {"name": "r²SCAN", "program": "The DFT code and BoltzTraP2 26.3.1", "known_error": "In our tests on 28 metals, its plasma frequencies missed the measured ones by 13% in the median and were mostly too high, most of all in the magnets Fe and FeSn, at 1.7 and 2.6 times the measured."}, "notes": ["BoltzTraP2 interpolated the bands from 999 irreducible k-points. The sums over the Fermi surface are at 300 K, without spin–orbit coupling. The plasma frequency is Drude's, unscreened. All electrons are taken to have one mean free path λ, which isn't calculated. Correlations that make electrons heavier are left out."], "structure": {"cell": {"a": 3.12, "b": 18.671, "c": 3.021}, "sites": [["V", "4c", 0, 0.2039, 0.25], ["Mo", "4c", 0, 0.9265, 0.25], ["B", "4c", 0, 0.3262, 0.25], ["B", "4c", 0, 0.5238, 0.25], ["B", "4c", 0, 0.6215, 0.25]], "relaxed_in": "r²SCAN", "starting_structure": "a calculated one from the Alexandria database"}, "values": {"plasma_frequency_eV": 5.09, "rms_fermi_velocity_1e5_m_per_s": 5.15, "resistivity_times_mean_free_path_1e-16_ohm_m2": 10.3, "lowest_plasma_frequency_eV": 3.61, "highest_plasma_frequency_eV": 6.1, "resistivity_times_mean_free_path_along_best_axis_1e-16_ohm_m2": 7.46, "resistivity_times_mean_free_path_along_worst_axis_1e-16_ohm_m2": 18.6}, "ground_state": {"method": "r²SCAN", "program": "dft", "energy_above_hull_meV_per_atom": 94, "magnetic_order": "none"}, "notes_on_the_results": {"notes": ["The plasma frequency is 6.10 eV along c, 5.25 along a and 3.61 along b, with a root mean square of 5.09. On their own k-mesh, these sums have 0.33 states per eV and atom at the Fermi level.", "The resistivity times λ is 7.46 × 10⁻¹⁶ Ω m² along c, 9.58 along a and 18.6 along b, with a harmonic mean of 10.3."]}, "run_times": {"this_property": ["r²SCAN single point with band energies, 5 runs (10 atoms, 640 k-points): from 6 s (bands at 160 k-points) to 12 s (bands at 999 k-points) on 16 vCPUs (AMD EPYC), summing to 40 s.", "BoltzTraP2, band interpolation and Boltzmann transport, 3 runs (10 atoms, 7 bands): from 5 s (160 irreducible k-points) to 8 s (999 irreducible k-points) on 4 vCPUs (Intel Xeon), summing to 18 s.", "Together these used 12 vCPU-minutes."]}}